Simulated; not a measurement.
{"series": "A free film of wurtzite (P6₃mc) AlN with (10-10) faces, 6 layers of cations thick, in a 2×1 cell, at its crystal's own lattice, with both faces ended alike", "what_changes": "the ending", "about": "These values are gathered from the members' own records, and the series may have further members that aren't given here. A pair of members is compared in the methods that have both. The methods disagree on it if two put it in opposite orders, each by more than any stated margin, and it's otherwise too close to tell if one is within that margin. Signs are counted likewise. A percentage is null where the mean size is within the margin. Agreement between methods doesn't show that they're right.", "quantities": [{"quantity": "the mean surface energy of its two faces, against free H2O at 0 K, in J/m²", "methods_and_checks": ["Single points, in VASP unless another code is named, on r²SCAN+rVV10 structures that the learned potential PET-MAD searched, at 0 K with static nuclei. One-shot HSE06 is HSE06's energy and levels on r²SCAN+rVV10's orbitals, without self-consistency. r²SCAN+rVV10's adsorption energies of water, with no vibrations, against 10 heats measured on oxides' powders: 39% off on average (our mark is 25%), and 10 are too large in size; the changes between them are 59% off (mark 50%), and 26 of 33 go the right way. This missed our marks. r²SCAN+rVV10's adsorption energies of water and ammonia, with no vibrations, against 6 from thermal desorption off single faces of TiO2 and MgO: 24% off on average (our mark is 25%), and 5 are too large in size; the changes between them are 40% off (mark 50%), and 6 of 6 go the right way. This met our marks. r²SCAN+rVV10's surface energies with water, against 7 measured on powders: 62% off on average (our mark is 25%), and 0 are too large in size; the changes between them are 92% off (mark 50%), and 13 of 17 go the right way. This missed our marks. A search with twice the effort, from another seed, found a lower form, by over 0.02 J/m², in 3 of 34 films with an ending or moved ions that keep their phase. The largest gain was 0.09 J/m², or 8% of their mean surface energy. The records give the forms so found, but a film with no such start may have missed as much."], "members": [{"member": "1 × (H2O taken up) on each face", "r²SCAN+rVV10": 0.582, "r²SCAN": 0.442, "PBEsol": 0.451, "LDA": 0.431, "one-shot HSE06": 0.487}, {"member": "2 × (H2O taken up) on each face", "note": "The first empty level of the film lies so near the vacuum's that it may be a state of the vacuum. It lies on another cut of the crystal than the one that breaks the fewest bonds, on which it ended higher or left its phase. Its cut leaves part of a rumpled layer on each face, so each of its layers here joins parts of two. Like films may lie on either cut, and a difference between them can be mainly due to that. The bare film that its change counts from lies on another cut of the crystal, so that change includes rearranging the film from one cut to the other.", "r²SCAN+rVV10": -1.134, "r²SCAN": -1.214, "PBEsol": -1.053, "LDA": -1.275, "one-shot HSE06": -1.042}, {"member": "3 × (H2O taken up) on each face", "note": "It lies on another cut of the crystal than the one that breaks the fewest bonds, on which it ended higher or left its phase. Its cut leaves part of a rumpled layer on each face, so each of its layers here joins parts of two. Like films may lie on either cut, and a difference between them can be mainly due to that. The bare film that its change counts from lies on another cut of the crystal, so that change includes rearranging the film from one cut to the other. Some of its molecules are on no cation, and its levels depend on how those are turned, so they aren't compared.", "r²SCAN+rVV10": -1.847, "r²SCAN": -1.866, "PBEsol": -1.706, "LDA": -2.123, "one-shot HSE06": -1.585}, {"member": "4 × (H2O taken up) on each face", "r²SCAN+rVV10": -2.56, "r²SCAN": -2.615, "PBEsol": -2.348, "LDA": -2.82, "one-shot HSE06": -2.316}], "agreement": {"margin": 0.02, "all methods": {"on_each_member's_sign": {"agree": 4, "disagree": 0}, "on_each_pair's_order": {"agree": 6, "disagree": 0}}, "r²SCAN against r²SCAN+rVV10": {"on_each_member's_sign": {"agree": 4, "disagree": 0}, "on_each_pair's_order": {"agree": 6, "disagree": 0}, "mean_difference": -0.0735, "mean_absolute_difference_as_percent_of_the_mean_size": 4.8, "mean_absolute_difference_in_changes_between_members_as_percent_of_their_mean_size": 3.8}, "PBEsol against r²SCAN+rVV10": {"on_each_member's_sign": {"agree": 4, "disagree": 0}, "on_each_pair's_order": {"agree": 6, "disagree": 0}, "mean_difference": 0.0758, "mean_absolute_difference_as_percent_of_the_mean_size": 9.2, "mean_absolute_difference_in_changes_between_members_as_percent_of_their_mean_size": 10.7}, "LDA against r²SCAN+rVV10": {"on_each_member's_sign": {"agree": 4, "disagree": 0}, "on_each_pair's_order": {"agree": 6, "disagree": 0}, "mean_difference": -0.207, "mean_absolute_difference_as_percent_of_the_mean_size": 13.5, "mean_absolute_difference_in_changes_between_members_as_percent_of_their_mean_size": 5.1}, "one-shot HSE06 against r²SCAN+rVV10": {"on_each_member's_sign": {"agree": 4, "disagree": 0}, "on_each_pair's_order": {"agree": 6, "disagree": 0}, "mean_difference": 0.126, "mean_absolute_difference_as_percent_of_the_mean_size": 11.3, "mean_absolute_difference_in_changes_between_members_as_percent_of_their_mean_size": 12.1}}}, {"quantity": "the film's energy over the compound's usual crystal, against free H2O at 0 K, in meV per cation", "methods_and_checks": ["Single points, in VASP unless another code is named, on r²SCAN+rVV10 structures that the learned potential PET-MAD searched, at 0 K with static nuclei. One-shot HSE06 is HSE06's energy and levels on r²SCAN+rVV10's orbitals, without self-consistency. r²SCAN+rVV10's adsorption energies of water, with no vibrations, against 10 heats measured on oxides' powders: 39% off on average (our mark is 25%), and 10 are too large in size; the changes between them are 59% off (mark 50%), and 26 of 33 go the right way. This missed our marks. r²SCAN+rVV10's adsorption energies of water and ammonia, with no vibrations, against 6 from thermal desorption off single faces of TiO2 and MgO: 24% off on average (our mark is 25%), and 5 are too large in size; the changes between them are 40% off (mark 50%), and 6 of 6 go the right way. This met our marks. r²SCAN+rVV10's surface energies with water, against 7 measured on powders: 62% off on average (our mark is 25%), and 0 are too large in size; the changes between them are 92% off (mark 50%), and 13 of 17 go the right way. This missed our marks. A search with twice the effort, from another seed, found a lower form, by over 0.02 J/m², in 3 of 34 films with an ending or moved ions that keep their phase. The largest gain was 0.09 J/m², or 8% of their mean surface energy. The records give the forms so found, but a film with no such start may have missed as much."], "members": [{"member": "1 × (H2O taken up) on each face", "r²SCAN+rVV10": 93.3, "r²SCAN": 70.9, "PBEsol": 72.3, "LDA": 69.0, "one-shot HSE06": 78.1}, {"member": "2 × (H2O taken up) on each face", "note": "The first empty level of the film lies so near the vacuum's that it may be a state of the vacuum. It lies on another cut of the crystal than the one that breaks the fewest bonds, on which it ended higher or left its phase. Its cut leaves part of a rumpled layer on each face, so each of its layers here joins parts of two. Like films may lie on either cut, and a difference between them can be mainly due to that. The bare film that its change counts from lies on another cut of the crystal, so that change includes rearranging the film from one cut to the other.", "r²SCAN+rVV10": -181.8, "r²SCAN": -194.6, "PBEsol": -168.9, "LDA": -204.5, "one-shot HSE06": -167.0}, {"member": "3 × (H2O taken up) on each face", "note": "It lies on another cut of the crystal than the one that breaks the fewest bonds, on which it ended higher or left its phase. Its cut leaves part of a rumpled layer on each face, so each of its layers here joins parts of two. Like films may lie on either cut, and a difference between them can be mainly due to that. The bare film that its change counts from lies on another cut of the crystal, so that change includes rearranging the film from one cut to the other. Some of its molecules are on no cation, and its levels depend on how those are turned, so they aren't compared.", "r²SCAN+rVV10": -296.2, "r²SCAN": -299.3, "PBEsol": -273.5, "LDA": -340.4, "one-shot HSE06": -254.1}, {"member": "4 × (H2O taken up) on each face", "r²SCAN+rVV10": -410.5, "r²SCAN": -419.2, "PBEsol": -376.4, "LDA": -452.2, "one-shot HSE06": -371.3}], "agreement": {"margin": 3.0, "all methods": {"on_each_member's_sign": {"agree": 4, "disagree": 0}, "on_each_pair's_order": {"agree": 6, "disagree": 0}}, "r²SCAN against r²SCAN+rVV10": {"on_each_member's_sign": {"agree": 4, "disagree": 0}, "on_each_pair's_order": {"agree": 6, "disagree": 0}, "mean_difference": -11.7, "mean_absolute_difference_as_percent_of_the_mean_size": 4.8, "mean_absolute_difference_in_changes_between_members_as_percent_of_their_mean_size": 3.8}, "PBEsol against r²SCAN+rVV10": {"on_each_member's_sign": {"agree": 4, "disagree": 0}, "on_each_pair's_order": {"agree": 6, "disagree": 0}, "mean_difference": 12.2, "mean_absolute_difference_as_percent_of_the_mean_size": 9.2, "mean_absolute_difference_in_changes_between_members_as_percent_of_their_mean_size": 10.8}, "LDA against r²SCAN+rVV10": {"on_each_member's_sign": {"agree": 4, "disagree": 0}, "on_each_pair's_order": {"agree": 6, "disagree": 0}, "mean_difference": -33.2, "mean_absolute_difference_as_percent_of_the_mean_size": 13.5, "mean_absolute_difference_in_changes_between_members_as_percent_of_their_mean_size": 5.0}, "one-shot HSE06 against r²SCAN+rVV10": {"on_each_member's_sign": {"agree": 4, "disagree": 0}, "on_each_pair's_order": {"agree": 6, "disagree": 0}, "mean_difference": 20.2, "mean_absolute_difference_as_percent_of_the_mean_size": 11.3, "mean_absolute_difference_in_changes_between_members_as_percent_of_their_mean_size": 12.1}}}, {"quantity": "the film's gap, in eV", "methods_and_checks": ["Single points, in VASP unless another code is named, on r²SCAN+rVV10 structures that the learned potential PET-MAD searched, at 0 K with static nuclei. One-shot HSE06 is HSE06's energy and levels on r²SCAN+rVV10's orbitals, without self-consistency. The crystals' ionisation energies in HSE06, one-shot or self-consistent, against 9 from photoemission on oxides and GaN: 7% off on average (our mark is 10%), and 3 are too large in size; the changes between them are 71% off (mark 50%), and 24 of 27 go the right way. This missed our marks. A search with twice the effort, from another seed, found a lower form, by over 0.02 J/m², in 3 of 34 films with an ending or moved ions that keep their phase. The largest gain was 0.09 J/m², or 8% of their mean surface energy. The records give the forms so found, but a film with no such start may have missed as much. With hydrogen on the faces, the levels depend on which of several nearly tied arrangements is lowest. In 33 of our first 94 watered films with several forms, those within 0.1 eV of each other differed by over 0.5 eV in the vacuum's step, and by up to 1.9 eV, or 30% of an ionisation energy. One-shot gaps are wider than self-consistent ones by 10% in TiO2, 32% in CeO2, and within 5% of them in our other compounds that had both."], "members": [{"member": "1 × (H2O taken up) on each face", "r²SCAN+rVV10": 3.23, "one-shot HSE06": 3.9}, {"member": "2 × (H2O taken up) on each face", "note": "The first empty level of the film lies so near the vacuum's that it may be a state of the vacuum. It lies on another cut of the crystal than the one that breaks the fewest bonds, on which it ended higher or left its phase. Its cut leaves part of a rumpled layer on each face, so each of its layers here joins parts of two. Like films may lie on either cut, and a difference between them can be mainly due to that. The bare film that its change counts from lies on another cut of the crystal, so that change includes rearranging the film from one cut to the other.", "r²SCAN+rVV10": 3.55, "one-shot HSE06": 3.99}, {"member": "3 × (H2O taken up) on each face", "note": "It lies on another cut of the crystal than the one that breaks the fewest bonds, on which it ended higher or left its phase. Its cut leaves part of a rumpled layer on each face, so each of its layers here joins parts of two. Like films may lie on either cut, and a difference between them can be mainly due to that. The bare film that its change counts from lies on another cut of the crystal, so that change includes rearranging the film from one cut to the other. Some of its molecules are on no cation, and its levels depend on how those are turned, so they aren't compared."}, {"member": "4 × (H2O taken up) on each face", "r²SCAN+rVV10": 3.71, "one-shot HSE06": 4.65}, {"member": "2 × (HF taken up) on each face", "r²SCAN+rVV10": 5.13, "one-shot HSE06": 5.83}, {"member": "3 × (HF taken up) on each face", "note": "Some of its molecules are on no cation, and its levels depend on how those are turned, so they aren't compared."}, {"member": "2 × (HCl taken up) on each face", "r²SCAN+rVV10": 3.75, "one-shot HSE06": 4.54}, {"member": "1 × (NH3 taken up) on each face", "r²SCAN+rVV10": 3.07, "one-shot HSE06": 3.73}, {"member": "2 × (NH3 taken up) on each face", "r²SCAN+rVV10": 4.17, "one-shot HSE06": 4.97}], "agreement": {"margin": 0.05, "one-shot HSE06 against r²SCAN+rVV10": {"on_each_member's_sign": {"agree": 7, "disagree": 0}, "on_each_pair's_order": {"agree": 20, "disagree": 0, "too_close_to_tell": 1}, "mean_difference": 0.714, "mean_absolute_difference_as_percent_of_the_mean_size": 18.8, "mean_absolute_difference_in_changes_between_members_as_percent_of_their_mean_size": 23.0}}}, {"quantity": "the crystal's ionisation energy through the film's faces, as their mean, in eV", "methods_and_checks": ["Single points, in VASP unless another code is named, on r²SCAN+rVV10 structures that the learned potential PET-MAD searched, at 0 K with static nuclei. One-shot HSE06 is HSE06's energy and levels on r²SCAN+rVV10's orbitals, without self-consistency. The crystals' ionisation energies in HSE06, one-shot or self-consistent, against 9 from photoemission on oxides and GaN: 7% off on average (our mark is 10%), and 3 are too large in size; the changes between them are 71% off (mark 50%), and 24 of 27 go the right way. This missed our marks. A search with twice the effort, from another seed, found a lower form, by over 0.02 J/m², in 3 of 34 films with an ending or moved ions that keep their phase. The largest gain was 0.09 J/m², or 8% of their mean surface energy. The records give the forms so found, but a film with no such start may have missed as much. With hydrogen on the faces, the levels depend on which of several nearly tied arrangements is lowest. In 33 of our first 94 watered films with several forms, those within 0.1 eV of each other differed by over 0.5 eV in the vacuum's step, and by up to 1.9 eV, or 30% of an ionisation energy. One-shot gaps are wider than self-consistent ones by 10% in TiO2, 32% in CeO2, and within 5% of them in our other compounds that had both."], "members": [{"member": "1 × (H2O taken up) on each face", "r²SCAN+rVV10": 4.75, "one-shot HSE06": 5.31}, {"member": "2 × (H2O taken up) on each face", "note": "The first empty level of the film lies so near the vacuum's that it may be a state of the vacuum. It lies on another cut of the crystal than the one that breaks the fewest bonds, on which it ended higher or left its phase. Its cut leaves part of a rumpled layer on each face, so each of its layers here joins parts of two. Like films may lie on either cut, and a difference between them can be mainly due to that. The bare film that its change counts from lies on another cut of the crystal, so that change includes rearranging the film from one cut to the other.", "r²SCAN+rVV10": 3.94, "one-shot HSE06": 4.51}, {"member": "3 × (H2O taken up) on each face", "note": "It lies on another cut of the crystal than the one that breaks the fewest bonds, on which it ended higher or left its phase. Its cut leaves part of a rumpled layer on each face, so each of its layers here joins parts of two. Like films may lie on either cut, and a difference between them can be mainly due to that. The bare film that its change counts from lies on another cut of the crystal, so that change includes rearranging the film from one cut to the other. Some of its molecules are on no cation, and its levels depend on how those are turned, so they aren't compared."}, {"member": "4 × (H2O taken up) on each face", "r²SCAN+rVV10": 7.03, "one-shot HSE06": 7.6}, {"member": "2 × (HF taken up) on each face", "r²SCAN+rVV10": 8.47, "one-shot HSE06": 9.04}, {"member": "3 × (HF taken up) on each face", "note": "Some of its molecules are on no cation, and its levels depend on how those are turned, so they aren't compared."}, {"member": "2 × (HCl taken up) on each face", "r²SCAN+rVV10": 8.42, "one-shot HSE06": 8.99}, {"member": "1 × (NH3 taken up) on each face", "r²SCAN+rVV10": 4.51, "one-shot HSE06": 5.07}, {"member": "2 × (NH3 taken up) on each face", "r²SCAN+rVV10": 5.95, "one-shot HSE06": 6.52}], "agreement": {"margin": 0.05, "one-shot HSE06 against r²SCAN+rVV10": {"on_each_member's_sign": {"agree": 7, "disagree": 0}, "on_each_pair's_order": {"agree": 20, "disagree": 0, "too_close_to_tell": 1}, "mean_difference": 0.567, "mean_absolute_difference_as_percent_of_the_mean_size": 9.2, "mean_absolute_difference_in_changes_between_members_as_percent_of_their_mean_size": 0.2}}}, {"quantity": "the energy of the change from the bare film, against free H2O at 0 K, in eV for each (H2O taken up)", "methods_and_checks": ["Single points, in VASP unless another code is named, on r²SCAN+rVV10 structures that the learned potential PET-MAD searched, at 0 K with static nuclei. One-shot HSE06 is HSE06's energy and levels on r²SCAN+rVV10's orbitals, without self-consistency. r²SCAN+rVV10's adsorption energies of water, with no vibrations, against 10 heats measured on oxides' powders: 39% off on average (our mark is 25%), and 10 are too large in size; the changes between them are 59% off (mark 50%), and 26 of 33 go the right way. This missed our marks. r²SCAN+rVV10's adsorption energies of water and ammonia, with no vibrations, against 6 from thermal desorption off single faces of TiO2 and MgO: 24% off on average (our mark is 25%), and 5 are too large in size; the changes between them are 40% off (mark 50%), and 6 of 6 go the right way. This met our marks. r²SCAN+rVV10's surface energies with water, against 7 measured on powders: 62% off on average (our mark is 25%), and 0 are too large in size; the changes between them are 92% off (mark 50%), and 13 of 17 go the right way. This missed our marks. A search with twice the effort, from another seed, found a lower form, by over 0.02 J/m², in 3 of 34 films with an ending or moved ions that keep their phase. The largest gain was 0.09 J/m², or 8% of their mean surface energy. The records give the forms so found, but a film with no such start may have missed as much."], "members": [{"member": "1 × (H2O taken up) on each face", "r²SCAN+rVV10": -3.967, "r²SCAN": -3.861, "PBEsol": -3.664, "LDA": -3.913, "one-shot HSE06": -3.613}, {"member": "2 × (H2O taken up) on each face", "note": "The first empty level of the film lies so near the vacuum's that it may be a state of the vacuum. It lies on another cut of the crystal than the one that breaks the fewest bonds, on which it ended higher or left its phase. Its cut leaves part of a rumpled layer on each face, so each of its layers here joins parts of two. Like films may lie on either cut, and a difference between them can be mainly due to that. The bare film that its change counts from lies on another cut of the crystal, so that change includes rearranging the film from one cut to the other.", "r²SCAN+rVV10": -3.634, "r²SCAN": -3.523, "PBEsol": -3.279, "LDA": -3.598, "one-shot HSE06": -3.278}, {"member": "3 × (H2O taken up) on each face", "note": "It lies on another cut of the crystal than the one that breaks the fewest bonds, on which it ended higher or left its phase. Its cut leaves part of a rumpled layer on each face, so each of its layers here joins parts of two. Like films may lie on either cut, and a difference between them can be mainly due to that. The bare film that its change counts from lies on another cut of the crystal, so that change includes rearranging the film from one cut to the other. Some of its molecules are on no cation, and its levels depend on how those are turned, so they aren't compared.", "r²SCAN+rVV10": -2.88, "r²SCAN": -2.767, "PBEsol": -2.604, "LDA": -2.942, "one-shot HSE06": -2.533}, {"member": "4 × (H2O taken up) on each face", "r²SCAN+rVV10": -2.503, "r²SCAN": -2.435, "PBEsol": -2.262, "LDA": -2.542, "one-shot HSE06": -2.252}], "agreement": {"margin": 0.03, "all methods": {"on_each_member's_sign": {"agree": 4, "disagree": 0}, "on_each_pair's_order": {"agree": 6, "disagree": 0}}, "r²SCAN against r²SCAN+rVV10": {"on_each_member's_sign": {"agree": 4, "disagree": 0}, "on_each_pair's_order": {"agree": 6, "disagree": 0}, "mean_difference": 0.0995, "mean_absolute_difference_as_percent_of_the_mean_size": 3.1, "mean_absolute_difference_in_changes_between_members_as_percent_of_their_mean_size": 2.7}, "PBEsol against r²SCAN+rVV10": {"on_each_member's_sign": {"agree": 4, "disagree": 0}, "on_each_pair's_order": {"agree": 6, "disagree": 0}, "mean_difference": 0.294, "mean_absolute_difference_as_percent_of_the_mean_size": 9.0, "mean_absolute_difference_in_changes_between_members_as_percent_of_their_mean_size": 7.2}, "LDA against r²SCAN+rVV10": {"on_each_member's_sign": {"agree": 4, "disagree": 0}, "on_each_pair's_order": {"agree": 6, "disagree": 0}, "mean_difference": -0.00275, "mean_absolute_difference_as_percent_of_the_mean_size": 1.5, "mean_absolute_difference_in_changes_between_members_as_percent_of_their_mean_size": 8.2}, "one-shot HSE06 against r²SCAN+rVV10": {"on_each_member's_sign": {"agree": 4, "disagree": 0}, "on_each_pair's_order": {"agree": 6, "disagree": 0}, "mean_difference": 0.327, "mean_absolute_difference_as_percent_of_the_mean_size": 10.1, "mean_absolute_difference_in_changes_between_members_as_percent_of_their_mean_size": 6.3}}}, {"quantity": "the mean surface stress, in N/m", "methods_and_checks": ["Single points, in VASP unless another code is named, on r²SCAN+rVV10 structures that the learned potential PET-MAD searched, at 0 K with static nuclei. One-shot HSE06 is HSE06's energy and levels on r²SCAN+rVV10's orbitals, without self-consistency. It hasn't been checked against measurements. A search with twice the effort, from another seed, found a lower form, by over 0.02 J/m², in 3 of 34 films with an ending or moved ions that keep their phase. The largest gain was 0.09 J/m², or 8% of their mean surface energy. The records give the forms so found, but a film with no such start may have missed as much."], "members": [{"member": "1 × (H2O taken up) on each face", "r²SCAN+rVV10": 2.37}, {"member": "2 × (H2O taken up) on each face", "note": "The first empty level of the film lies so near the vacuum's that it may be a state of the vacuum. It lies on another cut of the crystal than the one that breaks the fewest bonds, on which it ended higher or left its phase. Its cut leaves part of a rumpled layer on each face, so each of its layers here joins parts of two. Like films may lie on either cut, and a difference between them can be mainly due to that. The bare film that its change counts from lies on another cut of the crystal, so that change includes rearranging the film from one cut to the other.", "r²SCAN+rVV10": 0.34}, {"member": "3 × (H2O taken up) on each face", "note": "It lies on another cut of the crystal than the one that breaks the fewest bonds, on which it ended higher or left its phase. Its cut leaves part of a rumpled layer on each face, so each of its layers here joins parts of two. Like films may lie on either cut, and a difference between them can be mainly due to that. The bare film that its change counts from lies on another cut of the crystal, so that change includes rearranging the film from one cut to the other. Some of its molecules are on no cation, and its levels depend on how those are turned, so they aren't compared.", "r²SCAN+rVV10": 0.21}, {"member": "4 × (H2O taken up) on each face", "r²SCAN+rVV10": 0.51}, {"member": "2 × (HF taken up) on each face", "r²SCAN+rVV10": -0.68}, {"member": "3 × (HF taken up) on each face", "note": "Some of its molecules are on no cation, and its levels depend on how those are turned, so they aren't compared.", "r²SCAN+rVV10": -1.03}, {"member": "2 × (HCl taken up) on each face", "r²SCAN+rVV10": -2.27}, {"member": "1 × (NH3 taken up) on each face", "r²SCAN+rVV10": 0.94}, {"member": "2 × (NH3 taken up) on each face", "r²SCAN+rVV10": -0.97}]}, {"quantity": "the polar shift in the film's middle, as a percentage of the crystal's", "methods_and_checks": ["Single points, in VASP unless another code is named, on r²SCAN+rVV10 structures that the learned potential PET-MAD searched, at 0 K with static nuclei. One-shot HSE06 is HSE06's energy and levels on r²SCAN+rVV10's orbitals, without self-consistency. It hasn't been checked against measurements. A search with twice the effort, from another seed, found a lower form, by over 0.02 J/m², in 3 of 34 films with an ending or moved ions that keep their phase. The largest gain was 0.09 J/m², or 8% of their mean surface energy. The records give the forms so found, but a film with no such start may have missed as much. With hydrogen on the faces, the levels depend on which of several nearly tied arrangements is lowest. In 33 of our first 94 watered films with several forms, those within 0.1 eV of each other differed by over 0.5 eV in the vacuum's step, and by up to 1.9 eV, or 30% of an ionisation energy."], "members": [{"member": "1 × (H2O taken up) on each face", "r²SCAN+rVV10": 100.0}, {"member": "2 × (H2O taken up) on each face", "note": "The first empty level of the film lies so near the vacuum's that it may be a state of the vacuum. It lies on another cut of the crystal than the one that breaks the fewest bonds, on which it ended higher or left its phase. Its cut leaves part of a rumpled layer on each face, so each of its layers here joins parts of two. Like films may lie on either cut, and a difference between them can be mainly due to that. The bare film that its change counts from lies on another cut of the crystal, so that change includes rearranging the film from one cut to the other.", "r²SCAN+rVV10": 100.0}, {"member": "3 × (H2O taken up) on each face", "note": "It lies on another cut of the crystal than the one that breaks the fewest bonds, on which it ended higher or left its phase. Its cut leaves part of a rumpled layer on each face, so each of its layers here joins parts of two. Like films may lie on either cut, and a difference between them can be mainly due to that. The bare film that its change counts from lies on another cut of the crystal, so that change includes rearranging the film from one cut to the other. Some of its molecules are on no cation, and its levels depend on how those are turned, so they aren't compared.", "r²SCAN+rVV10": 100.0}, {"member": "4 × (H2O taken up) on each face", "r²SCAN+rVV10": 100.0}, {"member": "2 × (HF taken up) on each face", "r²SCAN+rVV10": 100.0}, {"member": "3 × (HF taken up) on each face", "note": "Some of its molecules are on no cation, and its levels depend on how those are turned, so they aren't compared.", "r²SCAN+rVV10": 100.0}, {"member": "2 × (HCl taken up) on each face", "r²SCAN+rVV10": 100.0}, {"member": "1 × (NH3 taken up) on each face", "r²SCAN+rVV10": 100.0}, {"member": "2 × (NH3 taken up) on each face", "r²SCAN+rVV10": 100.0}]}, {"quantity": "the mean surface energy of its two faces, against free HF at 0 K, in J/m²", "methods_and_checks": ["Single points, in VASP unless another code is named, on r²SCAN+rVV10 structures that the learned potential PET-MAD searched, at 0 K with static nuclei. One-shot HSE06 is HSE06's energy and levels on r²SCAN+rVV10's orbitals, without self-consistency. It hasn't been checked against measurements. A search with twice the effort, from another seed, found a lower form, by over 0.02 J/m², in 3 of 34 films with an ending or moved ions that keep their phase. The largest gain was 0.09 J/m², or 8% of their mean surface energy. The records give the forms so found, but a film with no such start may have missed as much."], "members": [{"member": "2 × (HF taken up) on each face", "r²SCAN+rVV10": -1.22, "r²SCAN": -1.334, "PBEsol": -1.167, "LDA": -1.332, "one-shot HSE06": -1.219}, {"member": "3 × (HF taken up) on each face", "note": "Some of its molecules are on no cation, and its levels depend on how those are turned, so they aren't compared.", "r²SCAN+rVV10": -1.52, "r²SCAN": -1.587, "PBEsol": -1.405, "LDA": -1.702, "one-shot HSE06": -1.404}], "agreement": {"margin": 0.02, "all methods": {"on_each_member's_sign": {"agree": 2, "disagree": 0}, "on_each_pair's_order": {"agree": 1, "disagree": 0}}, "r²SCAN against r²SCAN+rVV10": {"on_each_member's_sign": {"agree": 2, "disagree": 0}, "on_each_pair's_order": {"agree": 1, "disagree": 0}, "mean_difference": -0.0905, "mean_absolute_difference_as_percent_of_the_mean_size": 6.6, "mean_absolute_difference_in_changes_between_members_as_percent_of_their_mean_size": 15.7}, "PBEsol against r²SCAN+rVV10": {"on_each_member's_sign": {"agree": 2, "disagree": 0}, "on_each_pair's_order": {"agree": 1, "disagree": 0}, "mean_difference": 0.084, "mean_absolute_difference_as_percent_of_the_mean_size": 6.1, "mean_absolute_difference_in_changes_between_members_as_percent_of_their_mean_size": 20.7}, "LDA against r²SCAN+rVV10": {"on_each_member's_sign": {"agree": 2, "disagree": 0}, "on_each_pair's_order": {"agree": 1, "disagree": 0}, "mean_difference": -0.147, "mean_absolute_difference_as_percent_of_the_mean_size": 10.7, "mean_absolute_difference_in_changes_between_members_as_percent_of_their_mean_size": 23.3}, "one-shot HSE06 against r²SCAN+rVV10": {"on_each_member's_sign": {"agree": 2, "disagree": 0}, "on_each_pair's_order": {"agree": 1, "disagree": 0}, "mean_difference": 0.0585, "mean_absolute_difference_as_percent_of_the_mean_size": 4.3, "mean_absolute_difference_in_changes_between_members_as_percent_of_their_mean_size": 38.3}}}, {"quantity": "the film's energy over the compound's usual crystal, against free HF at 0 K, in meV per cation", "methods_and_checks": ["Single points, in VASP unless another code is named, on r²SCAN+rVV10 structures that the learned potential PET-MAD searched, at 0 K with static nuclei. One-shot HSE06 is HSE06's energy and levels on r²SCAN+rVV10's orbitals, without self-consistency. It hasn't been checked against measurements. A search with twice the effort, from another seed, found a lower form, by over 0.02 J/m², in 3 of 34 films with an ending or moved ions that keep their phase. The largest gain was 0.09 J/m², or 8% of their mean surface energy. The records give the forms so found, but a film with no such start may have missed as much."], "members": [{"member": "2 × (HF taken up) on each face", "r²SCAN+rVV10": -195.7, "r²SCAN": -213.9, "PBEsol": -187.2, "LDA": -213.6, "one-shot HSE06": -195.5}, {"member": "3 × (HF taken up) on each face", "note": "Some of its molecules are on no cation, and its levels depend on how those are turned, so they aren't compared.", "r²SCAN+rVV10": -243.7, "r²SCAN": -254.5, "PBEsol": -225.2, "LDA": -273.0, "one-shot HSE06": -225.1}], "agreement": {"margin": 3.0, "all methods": {"on_each_member's_sign": {"agree": 2, "disagree": 0}, "on_each_pair's_order": {"agree": 1, "disagree": 0}}, "r²SCAN against r²SCAN+rVV10": {"on_each_member's_sign": {"agree": 2, "disagree": 0}, "on_each_pair's_order": {"agree": 1, "disagree": 0}, "mean_difference": -14.5, "mean_absolute_difference_as_percent_of_the_mean_size": 6.6, "mean_absolute_difference_in_changes_between_members_as_percent_of_their_mean_size": 15.4}, "PBEsol against r²SCAN+rVV10": {"on_each_member's_sign": {"agree": 2, "disagree": 0}, "on_each_pair's_order": {"agree": 1, "disagree": 0}, "mean_difference": 13.5, "mean_absolute_difference_as_percent_of_the_mean_size": 6.1, "mean_absolute_difference_in_changes_between_members_as_percent_of_their_mean_size": 20.8}, "LDA against r²SCAN+rVV10": {"on_each_member's_sign": {"agree": 2, "disagree": 0}, "on_each_pair's_order": {"agree": 1, "disagree": 0}, "mean_difference": -23.6, "mean_absolute_difference_as_percent_of_the_mean_size": 10.7, "mean_absolute_difference_in_changes_between_members_as_percent_of_their_mean_size": 23.8}, "one-shot HSE06 against r²SCAN+rVV10": {"on_each_member's_sign": {"agree": 2, "disagree": 0}, "on_each_pair's_order": {"agree": 1, "disagree": 0}, "mean_difference": 9.4, "mean_absolute_difference_as_percent_of_the_mean_size": 4.3, "mean_absolute_difference_in_changes_between_members_as_percent_of_their_mean_size": 38.3}}}, {"quantity": "the energy of the change from the bare film, against free HF at 0 K, in eV for each (HF taken up)", "methods_and_checks": ["Single points, in VASP unless another code is named, on r²SCAN+rVV10 structures that the learned potential PET-MAD searched, at 0 K with static nuclei. One-shot HSE06 is HSE06's energy and levels on r²SCAN+rVV10's orbitals, without self-consistency. It hasn't been checked against measurements. A search with twice the effort, from another seed, found a lower form, by over 0.02 J/m², in 3 of 34 films with an ending or moved ions that keep their phase. The largest gain was 0.09 J/m², or 8% of their mean surface energy. The records give the forms so found, but a film with no such start may have missed as much."], "members": [{"member": "2 × (HF taken up) on each face", "r²SCAN+rVV10": -3.717, "r²SCAN": -3.639, "PBEsol": -3.389, "LDA": -3.653, "one-shot HSE06": -3.448}, {"member": "3 × (HF taken up) on each face", "note": "Some of its molecules are on no cation, and its levels depend on how those are turned, so they aren't compared.", "r²SCAN+rVV10": -2.67, "r²SCAN": -2.588, "PBEsol": -2.411, "LDA": -2.672, "one-shot HSE06": -2.417}], "agreement": {"margin": 0.03, "all methods": {"on_each_member's_sign": {"agree": 2, "disagree": 0}, "on_each_pair's_order": {"agree": 1, "disagree": 0}}, "r²SCAN against r²SCAN+rVV10": {"on_each_member's_sign": {"agree": 2, "disagree": 0}, "on_each_pair's_order": {"agree": 1, "disagree": 0}, "mean_difference": 0.08, "mean_absolute_difference_as_percent_of_the_mean_size": 2.5, "mean_absolute_difference_in_changes_between_members_as_percent_of_their_mean_size": 0.4}, "PBEsol against r²SCAN+rVV10": {"on_each_member's_sign": {"agree": 2, "disagree": 0}, "on_each_pair's_order": {"agree": 1, "disagree": 0}, "mean_difference": 0.294, "mean_absolute_difference_as_percent_of_the_mean_size": 9.2, "mean_absolute_difference_in_changes_between_members_as_percent_of_their_mean_size": 6.6}, "LDA against r²SCAN+rVV10": {"on_each_member's_sign": {"agree": 2, "disagree": 0}, "on_each_pair's_order": {"agree": 1, "disagree": 0}, "mean_difference": 0.031, "mean_absolute_difference_as_percent_of_the_mean_size": 1.0, "mean_absolute_difference_in_changes_between_members_as_percent_of_their_mean_size": 6.3}, "one-shot HSE06 against r²SCAN+rVV10": {"on_each_member's_sign": {"agree": 2, "disagree": 0}, "on_each_pair's_order": {"agree": 1, "disagree": 0}, "mean_difference": 0.261, "mean_absolute_difference_as_percent_of_the_mean_size": 8.2, "mean_absolute_difference_in_changes_between_members_as_percent_of_their_mean_size": 1.5}}}, {"quantity": "the mean surface energy of its two faces, against free NH3 at 0 K, in J/m²", "methods_and_checks": ["Single points, in VASP unless another code is named, on r²SCAN+rVV10 structures that the learned potential PET-MAD searched, at 0 K with static nuclei. One-shot HSE06 is HSE06's energy and levels on r²SCAN+rVV10's orbitals, without self-consistency. r²SCAN+rVV10's adsorption energies of water, with no vibrations, against 10 heats measured on oxides' powders: 39% off on average (our mark is 25%), and 10 are too large in size; the changes between them are 59% off (mark 50%), and 26 of 33 go the right way. This missed our marks. r²SCAN+rVV10's adsorption energies of water and ammonia, with no vibrations, against 6 from thermal desorption off single faces of TiO2 and MgO: 24% off on average (our mark is 25%), and 5 are too large in size; the changes between them are 40% off (mark 50%), and 6 of 6 go the right way. This met our marks. r²SCAN+rVV10's surface energies with water, against 7 measured on powders: 62% off on average (our mark is 25%), and 0 are too large in size; the changes between them are 92% off (mark 50%), and 13 of 17 go the right way. This missed our marks. A search with twice the effort, from another seed, found a lower form, by over 0.02 J/m², in 3 of 34 films with an ending or moved ions that keep their phase. The largest gain was 0.09 J/m², or 8% of their mean surface energy. The records give the forms so found, but a film with no such start may have missed as much."], "members": [{"member": "1 × (NH3 taken up) on each face", "r²SCAN+rVV10": 1.259, "r²SCAN": 1.139, "PBEsol": 1.067, "LDA": 1.04, "one-shot HSE06": 1.136}, {"member": "2 × (NH3 taken up) on each face", "r²SCAN+rVV10": 0.06, "r²SCAN": 0.013, "PBEsol": 0.008, "LDA": -0.232, "one-shot HSE06": 0.082}], "agreement": {"margin": 0.02, "all methods": {"on_each_member's_sign": {"agree": 1, "disagree": 1}, "on_each_pair's_order": {"agree": 1, "disagree": 0}}, "r²SCAN against r²SCAN+rVV10": {"on_each_member's_sign": {"agree": 1, "disagree": 0, "too_close_to_tell": 1}, "on_each_pair's_order": {"agree": 1, "disagree": 0}, "mean_difference": -0.0835, "mean_absolute_difference_as_percent_of_the_mean_size": 12.7, "mean_absolute_difference_in_changes_between_members_as_percent_of_their_mean_size": 6.1}, "PBEsol against r²SCAN+rVV10": {"on_each_member's_sign": {"agree": 1, "disagree": 0, "too_close_to_tell": 1}, "on_each_pair's_order": {"agree": 1, "disagree": 0}, "mean_difference": -0.122, "mean_absolute_difference_as_percent_of_the_mean_size": 18.5, "mean_absolute_difference_in_changes_between_members_as_percent_of_their_mean_size": 11.7}, "LDA against r²SCAN+rVV10": {"on_each_member's_sign": {"agree": 1, "disagree": 1}, "on_each_pair's_order": {"agree": 1, "disagree": 0}, "mean_difference": -0.255, "mean_absolute_difference_as_percent_of_the_mean_size": 38.7, "mean_absolute_difference_in_changes_between_members_as_percent_of_their_mean_size": 6.1}, "one-shot HSE06 against r²SCAN+rVV10": {"on_each_member's_sign": {"agree": 2, "disagree": 0}, "on_each_pair's_order": {"agree": 1, "disagree": 0}, "mean_difference": -0.0505, "mean_absolute_difference_as_percent_of_the_mean_size": 11.0, "mean_absolute_difference_in_changes_between_members_as_percent_of_their_mean_size": 12.1}}}, {"quantity": "the film's energy over the compound's usual crystal, against free NH3 at 0 K, in meV per cation", "methods_and_checks": ["Single points, in VASP unless another code is named, on r²SCAN+rVV10 structures that the learned potential PET-MAD searched, at 0 K with static nuclei. One-shot HSE06 is HSE06's energy and levels on r²SCAN+rVV10's orbitals, without self-consistency. r²SCAN+rVV10's adsorption energies of water, with no vibrations, against 10 heats measured on oxides' powders: 39% off on average (our mark is 25%), and 10 are too large in size; the changes between them are 59% off (mark 50%), and 26 of 33 go the right way. This missed our marks. r²SCAN+rVV10's adsorption energies of water and ammonia, with no vibrations, against 6 from thermal desorption off single faces of TiO2 and MgO: 24% off on average (our mark is 25%), and 5 are too large in size; the changes between them are 40% off (mark 50%), and 6 of 6 go the right way. This met our marks. r²SCAN+rVV10's surface energies with water, against 7 measured on powders: 62% off on average (our mark is 25%), and 0 are too large in size; the changes between them are 92% off (mark 50%), and 13 of 17 go the right way. This missed our marks. A search with twice the effort, from another seed, found a lower form, by over 0.02 J/m², in 3 of 34 films with an ending or moved ions that keep their phase. The largest gain was 0.09 J/m², or 8% of their mean surface energy. The records give the forms so found, but a film with no such start may have missed as much."], "members": [{"member": "1 × (NH3 taken up) on each face", "r²SCAN+rVV10": 201.9, "r²SCAN": 182.6, "PBEsol": 171.0, "LDA": 166.7, "one-shot HSE06": 182.1}, {"member": "2 × (NH3 taken up) on each face", "r²SCAN+rVV10": 9.6, "r²SCAN": 2.1, "PBEsol": 1.2, "LDA": -37.2, "one-shot HSE06": 13.1}], "agreement": {"margin": 3.0, "all methods": {"on_each_member's_sign": {"agree": 1, "disagree": 1}, "on_each_pair's_order": {"agree": 1, "disagree": 0}}, "r²SCAN against r²SCAN+rVV10": {"on_each_member's_sign": {"agree": 1, "disagree": 0, "too_close_to_tell": 1}, "on_each_pair's_order": {"agree": 1, "disagree": 0}, "mean_difference": -13.4, "mean_absolute_difference_as_percent_of_the_mean_size": 12.7, "mean_absolute_difference_in_changes_between_members_as_percent_of_their_mean_size": 6.1}, "PBEsol against r²SCAN+rVV10": {"on_each_member's_sign": {"agree": 1, "disagree": 0, "too_close_to_tell": 1}, "on_each_pair's_order": {"agree": 1, "disagree": 0}, "mean_difference": -19.7, "mean_absolute_difference_as_percent_of_the_mean_size": 18.6, "mean_absolute_difference_in_changes_between_members_as_percent_of_their_mean_size": 11.7}, "LDA against r²SCAN+rVV10": {"on_each_member's_sign": {"agree": 1, "disagree": 1}, "on_each_pair's_order": {"agree": 1, "disagree": 0}, "mean_difference": -41.0, "mean_absolute_difference_as_percent_of_the_mean_size": 38.8, "mean_absolute_difference_in_changes_between_members_as_percent_of_their_mean_size": 6.0}, "one-shot HSE06 against r²SCAN+rVV10": {"on_each_member's_sign": {"agree": 2, "disagree": 0}, "on_each_pair's_order": {"agree": 1, "disagree": 0}, "mean_difference": -8.15, "mean_absolute_difference_as_percent_of_the_mean_size": 11.0, "mean_absolute_difference_in_changes_between_members_as_percent_of_their_mean_size": 12.1}}}, {"quantity": "the energy of the change from the bare film, against free NH3 at 0 K, in eV for each (NH3 taken up)", "methods_and_checks": ["Single points, in VASP unless another code is named, on r²SCAN+rVV10 structures that the learned potential PET-MAD searched, at 0 K with static nuclei. One-shot HSE06 is HSE06's energy and levels on r²SCAN+rVV10's orbitals, without self-consistency. r²SCAN+rVV10's adsorption energies of water, with no vibrations, against 10 heats measured on oxides' powders: 39% off on average (our mark is 25%), and 10 are too large in size; the changes between them are 59% off (mark 50%), and 26 of 33 go the right way. This missed our marks. r²SCAN+rVV10's adsorption energies of water and ammonia, with no vibrations, against 6 from thermal desorption off single faces of TiO2 and MgO: 24% off on average (our mark is 25%), and 5 are too large in size; the changes between them are 40% off (mark 50%), and 6 of 6 go the right way. This met our marks. r²SCAN+rVV10's surface energies with water, against 7 measured on powders: 62% off on average (our mark is 25%), and 0 are too large in size; the changes between them are 92% off (mark 50%), and 13 of 17 go the right way. This missed our marks. A search with twice the effort, from another seed, found a lower form, by over 0.02 J/m², in 3 of 34 films with an ending or moved ions that keep their phase. The largest gain was 0.09 J/m², or 8% of their mean surface energy. The records give the forms so found, but a film with no such start may have missed as much."], "members": [{"member": "1 × (NH3 taken up) on each face", "r²SCAN+rVV10": -2.663, "r²SCAN": -2.519, "PBEsol": -2.478, "LDA": -2.741, "one-shot HSE06": -2.366}, {"member": "2 × (NH3 taken up) on each face", "r²SCAN+rVV10": -2.485, "r²SCAN": -2.343, "PBEsol": -2.258, "LDA": -2.594, "one-shot HSE06": -2.197}], "agreement": {"margin": 0.03, "all methods": {"on_each_member's_sign": {"agree": 2, "disagree": 0}, "on_each_pair's_order": {"agree": 1, "disagree": 0}}, "r²SCAN against r²SCAN+rVV10": {"on_each_member's_sign": {"agree": 2, "disagree": 0}, "on_each_pair's_order": {"agree": 1, "disagree": 0}, "mean_difference": 0.143, "mean_absolute_difference_as_percent_of_the_mean_size": 5.6, "mean_absolute_difference_in_changes_between_members_as_percent_of_their_mean_size": 1.1}, "PBEsol against r²SCAN+rVV10": {"on_each_member's_sign": {"agree": 2, "disagree": 0}, "on_each_pair's_order": {"agree": 1, "disagree": 0}, "mean_difference": 0.206, "mean_absolute_difference_as_percent_of_the_mean_size": 8.0, "mean_absolute_difference_in_changes_between_members_as_percent_of_their_mean_size": 23.6}, "LDA against r²SCAN+rVV10": {"on_each_member's_sign": {"agree": 2, "disagree": 0}, "on_each_pair's_order": {"agree": 1, "disagree": 0}, "mean_difference": -0.0935, "mean_absolute_difference_as_percent_of_the_mean_size": 3.6, "mean_absolute_difference_in_changes_between_members_as_percent_of_their_mean_size": 17.4}, "one-shot HSE06 against r²SCAN+rVV10": {"on_each_member's_sign": {"agree": 2, "disagree": 0}, "on_each_pair's_order": {"agree": 1, "disagree": 0}, "mean_difference": 0.292, "mean_absolute_difference_as_percent_of_the_mean_size": 11.4, "mean_absolute_difference_in_changes_between_members_as_percent_of_their_mean_size": 5.1}}}]}